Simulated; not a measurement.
{"formula": "TmFeO3", "space_group": "Pnma", "property": "permittivity and refractive index", "units": {}, "notes": ["The starting structure is a measured one from the Crystallography Open Database, with 20 atoms in the primitive cell.", "Our PAW files hold the 4f electrons of Tm in the core, as those of a trivalent ion, so its 4f moments and levels are left out unless a method treats that shell by name.", "The ground states with a U are in r²SCAN+U (U = 2.5 eV on Fe) and PBE+U (U = 3.5 eV on Fe).", "Each ground state has the lowest of a few collinear magnetic orders, which needn't be the real crystal's.", "A method without structure_from relaxed the crystal itself. Its time sums all of its runs on this crystal, with any search of magnetic orders. A method with structure_from starts from that ground state, whose runs its time leaves out, and so does one with relaxed_again_from, which then relaxes the crystal by its own method. Runs on elements and free atoms, which many crystals share, are mostly left out too. Machines differ, so like runs' times can differ severalfold. K-points are counted before symmetry."], "calculated": {"GGAs": [{"method": "BLYP", "program": "dft", "structure_from": "BLYP", "calculation": "the dielectric response", "magnetic_order_of_its_ground_state": "antiferromagnetic", "qualified_as": {"refractive index": "of the electrons alone, at long wavelengths", "birefringence": "of the electrons alone, at long wavelengths; in size"}, "caution": "Some of these results are doubtful; see the notes after them.", "values": {"static permittivity": 66.7, "electronic permittivity": 12.4, "refractive index": 3.52, "birefringence": 0.235}, "details": {"static permittivity": "a mean over directions, with 61 along a, 88.1 along b and 51.1 along c of the calculated Pnma cell", "electronic permittivity": "a mean over directions, with 13.5 along a, 11.9 along b and 11.8 along c of the calculated Pnma cell", "refractive index": "a mean over directions, with 3.67 along a, 3.45 along b and 3.44 along c of the calculated Pnma cell"}, "vCPU_hours": 28, "longest_run": "BLYP DFPT Γ-point phonons, permittivity and Born charges with their ground state (20 atoms, 180 k-points, 960-point k-mesh for the field's response in a reduced basis, spin-polarised): 1.7 h on 16 vCPUs (Intel Xeon)", "notes_on_the_results": {"notes": ["In BLYP, whose gaps are usually too narrow, the least direct gap is only 0.52 eV, so the index and the figures that follow from it may be too large."]}}, {"method": "PBE", "program": "dft", "structure_from": "PBE", "calculation": "the dielectric response", "magnetic_order_of_its_ground_state": "antiferromagnetic", "qualified_as": {"refractive index": "of the electrons alone, at long wavelengths", "birefringence": "of the electrons alone, at long wavelengths; in size"}, "caution": "Some of these results are doubtful; see the notes after them.", "values": {"static permittivity": 53.9, "electronic permittivity": 12.1, "refractive index": 3.48, "birefringence": 0.243}, "details": {"static permittivity": "a mean over directions, with 52.7 along a, 63.9 along b and 45 along c of the calculated Pnma cell", "electronic permittivity": "a mean over directions, with 13 along a, 11.9 along b and 11.3 along c of the calculated Pnma cell", "refractive index": "a mean over directions, with 3.61 along a, 3.45 along b and 3.37 along c of the calculated Pnma cell"}, "vCPU_hours": 11, "longest_run": "PBE DFPT Γ-point phonons, permittivity and Born charges with their ground state (20 atoms, 180 k-points, 960-point k-mesh for the field's response in a reduced basis, spin-polarised): 43 min on 16 vCPUs (AMD EPYC)", "notes_on_the_results": {"notes": ["In PBE, whose gaps are usually too narrow, the least direct gap is only 0.55 eV, so the index and the figures that follow from it may be too large."]}}, {"method": "PBEsol", "program": "dft", "structure_from": "PBEsol", "calculation": "the dielectric response", "magnetic_order_of_its_ground_state": "antiferromagnetic", "qualified_as": {"refractive index": "of the electrons alone, at long wavelengths", "birefringence": "of the electrons alone, at long wavelengths; in size"}, "caution": "Some of these results are doubtful; see the notes after them.", "values": {"static permittivity": 58.5, "electronic permittivity": 16.6, "refractive index": 4.07, "birefringence": 0.39}, "details": {"static permittivity": "a mean over directions, with 61 along a, 68.6 along b and 46 along c of the calculated Pnma cell", "electronic permittivity": "a mean over directions, with 17.8 along a, 17.4 along b and 14.6 along c of the calculated Pnma cell", "refractive index": "a mean over directions, with 4.22 along a, 4.17 along b and 3.83 along c of the calculated Pnma cell"}, "vCPU_hours": 9.4, "longest_run": "PBEsol DFPT Γ-point phonons, permittivity and Born charges with their ground state (20 atoms, 200 k-points, 1,680-point k-mesh for the field's response in a reduced basis, spin-polarised): 18 min on 32 vCPUs (AMD EPYC)", "notes_on_the_results": {"notes": ["The k-mesh may be coarse for the vibrations. It wasn't refined further, since a small error in their forces would change the static permittivity by under 4%.", "In PBEsol, whose gaps are usually too narrow, the least direct gap is only 0.32 eV, so the index and the figures that follow from it may be too large."]}}, {"method": "revPBE", "program": "dft", "structure_from": "revPBE", "calculation": "the dielectric response", "magnetic_order_of_its_ground_state": "antiferromagnetic", "qualified_as": {"refractive index": "of the electrons alone, at long wavelengths", "birefringence": "of the electrons alone, at long wavelengths; in size"}, "caution": "Some of these results are doubtful; see the notes after them.", "values": {"static permittivity": 54.3, "electronic permittivity": 10.5, "refractive index": 3.25, "birefringence": 0.192}, "details": {"static permittivity": "a mean over directions, with 51 along a, 66.2 along b and 45.5 along c of the calculated Pnma cell", "electronic permittivity": "a mean over directions, with 11.4 along a, 10.2 along b and 10.1 along c of the calculated Pnma cell", "refractive index": "a mean over directions, with 3.37 along a, 3.19 along b and 3.18 along c of the calculated Pnma cell"}, "vCPU_hours": 9.5, "longest_run": "revPBE DFPT Γ-point phonons, permittivity and Born charges with their ground state (20 atoms, 180 k-points, 720-point k-mesh for the field's response in a reduced basis, spin-polarised): 36 min on 16 vCPUs (AMD EPYC)", "notes_on_the_results": {"notes": ["In revPBE, whose gaps are usually too narrow, the least direct gap is only 0.69 eV, so the index and the figures that follow from it may be too large."]}}, {"method": "RPBE", "program": "dft", "structure_from": "RPBE", "calculation": "the dielectric response", "magnetic_order_of_its_ground_state": "antiferromagnetic", "qualified_as": {"refractive index": "of the electrons alone, at long wavelengths", "birefringence": "of the electrons alone, at long wavelengths; in size"}, "caution": "Some of these results are doubtful; see the notes after them.", "values": {"static permittivity": 55.1, "electronic permittivity": 10.1, "refractive index": 3.18, "birefringence": 0.186}, "details": {"static permittivity": "a mean over directions, with 51.1 along a, 68.1 along b and 46 along c of the calculated Pnma cell", "electronic permittivity": "a mean over directions, with 10.9 along a, 9.73 along b and 9.78 along c of the calculated Pnma cell", "refractive index": "a mean over directions, with 3.31 along a, 3.12 along b and 3.13 along c of the calculated Pnma cell"}, "vCPU_hours": 11, "longest_run": "RPBE DFPT Γ-point phonons, permittivity and Born charges with their ground state (20 atoms, 180 k-points, 720-point k-mesh for the field's response in a reduced basis, spin-polarised): 42 min on 16 vCPUs (AMD EPYC)", "notes_on_the_results": {"notes": ["In RPBE, whose gaps are usually too narrow, the least direct gap is only 0.73 eV, so the index and the figures that follow from it may be too large."]}}], "GGAs with dispersion forces": [{"method": "PBE+D3", "program": "dft", "structure_from": "PBE+D3", "calculation": "the dielectric response", "magnetic_order_of_its_ground_state": "antiferromagnetic", "qualified_as": {"refractive index": "of the electrons alone, at long wavelengths", "birefringence": "of the electrons alone, at long wavelengths; in size"}, "caution": "Some of these results are doubtful; see the notes after them.", "values": {"static permittivity": 50.8, "electronic permittivity": 12.9, "refractive index": 3.6, "birefringence": 0.273}, "details": {"static permittivity": "a mean over directions, with 51 along a, 58.6 along b and 42.8 along c of the calculated Pnma cell", "electronic permittivity": "a mean over directions, with 13.9 along a, 13 along b and 11.9 along c of the calculated Pnma cell", "refractive index": "a mean over directions, with 3.73 along a, 3.6 along b and 3.45 along c of the calculated Pnma cell"}, "vCPU_hours": 12, "longest_run": "PBE+D3 DFPT Γ-point phonons, permittivity and Born charges with their ground state (20 atoms, 200 k-points, 1,152-point k-mesh for the field's response in a reduced basis, spin-polarised): 22 min on 32 vCPUs (Intel Xeon)", "notes_on_the_results": {"notes": ["In PBE+D3, whose gaps are usually too narrow, the least direct gap is only 0.50 eV, so the index and the figures that follow from it may be too large."]}}, {"method": "revPBE+D3", "program": "dft", "structure_from": "revPBE+D3", "calculation": "the dielectric response", "magnetic_order_of_its_ground_state": "antiferromagnetic", "qualified_as": {"refractive index": "of the electrons alone, at long wavelengths", "birefringence": "of the electrons alone, at long wavelengths; in size"}, "caution": "Some of these results are doubtful; see the notes after them.", "values": {"static permittivity": 46.9, "electronic permittivity": 11.6, "refractive index": 3.4, "birefringence": 0.233}, "details": {"static permittivity": "a mean over directions, with 46.6 along a, 53.5 along b and 40.7 along c of the calculated Pnma cell", "electronic permittivity": "a mean over directions, with 12.4 along a, 11.4 along b and 10.8 along c of the calculated Pnma cell", "refractive index": "a mean over directions, with 3.52 along a, 3.38 along b and 3.29 along c of the calculated Pnma cell"}, "vCPU_hours": 10, "longest_run": "revPBE+D3 DFPT Γ-point phonons, permittivity and Born charges with their ground state (20 atoms, 180 k-points, 960-point k-mesh for the field's response in a reduced basis, spin-polarised): 38 min on 16 vCPUs (AMD EPYC)", "notes_on_the_results": {"notes": ["In revPBE+D3, whose gaps are usually too narrow, the least direct gap is only 0.61 eV, so the index and the figures that follow from it may be too large."]}}], "meta-GGAs": [{"method": "r²SCAN+D3, with HSE06's ε∞", "program": "dft", "structure_from": "r²SCAN+D3", "calculation": "the dielectric response", "magnetic_order_of_its_ground_state": "antiferromagnetic", "values": {"static permittivity": 27.4}, "details": {"static permittivity": "a mean over directions, with 25.6 along a, 30.2 along b and 26.4 along c of the calculated Pnma cell"}, "vCPU_hours": 18, "longest_run": "HSE06 DFPT permittivity and Born charges with their ground state (20 atoms, 24 k-points, spin-polarised): 11 min on 32 vCPUs (AMD EPYC)", "time_is_shared_with": ["HSE06"]}, {"method": "r²SCAN+D4, with HSE06's ε∞", "program": "dft", "structure_from": "r²SCAN+D4", "calculation": "the dielectric response", "magnetic_order_of_its_ground_state": "antiferromagnetic", "values": {"static permittivity": 27.9}, "details": {"static permittivity": "a mean over directions, with 25.9 along a, 31 along b and 26.7 along c of the calculated Pnma cell"}, "vCPU_hours": 13, "longest_run": "r²SCAN+D4 finite-difference Γ-point phonons with their ground state (20 atoms, 72 k-points, spin-polarised): 6.2 min on 16 vCPUs (AMD EPYC)", "time_is_shared_with": ["HSE06"]}, {"method": "r²SCAN+rVV10, with HSE06's ε∞", "program": "dft", "structure_from": "r²SCAN+rVV10", "calculation": "the dielectric response", "magnetic_order_of_its_ground_state": "antiferromagnetic", "values": {"static permittivity": 27.0}, "details": {"static permittivity": "a mean over directions, with 25.3 along a, 29.6 along b and 26 along c of the calculated Pnma cell"}, "vCPU_hours": 19, "longest_run": "r²SCAN+rVV10 finite-difference Γ-point phonons with their ground state (20 atoms, 72 k-points, spin-polarised): 18 min on 16 vCPUs (AMD EPYC)", "time_is_shared_with": ["HSE06"]}, {"method": "r²SCAN, with HSE06's ε∞", "program": "dft", "structure_from": "r²SCAN", "calculation": "the dielectric response", "magnetic_order_of_its_ground_state": "antiferromagnetic", "values": {"static permittivity": 28.4}, "details": {"static permittivity": "a mean over directions, with 26.3 along a, 31.7 along b and 27.2 along c of the calculated Pnma cell"}, "vCPU_hours": 16, "longest_run": "HSE06 DFPT permittivity and Born charges with their ground state (20 atoms, 24 k-points, spin-polarised): 9.8 min on 32 vCPUs (AMD EPYC)", "time_is_shared_with": ["HSE06"]}], "functionals with a Hubbard U": [{"method": "PBE+U", "program": "dft", "structure_from": "PBE+U", "calculation": "the dielectric response", "magnetic_order_of_its_ground_state": "antiferromagnetic", "qualified_as": {"refractive index": "of the electrons alone, at long wavelengths", "birefringence": "of the electrons alone, at long wavelengths; in size"}, "values": {"static permittivity": 29.4, "electronic permittivity": 6.22, "refractive index": 2.49, "birefringence": 0.086}, "details": {"static permittivity": "a mean over directions, with 26.3 along a, 34.2 along b and 27.7 along c of the calculated Pnma cell", "electronic permittivity": "a mean over directions, with 6.45 along a, 6.02 along b and 6.17 along c of the calculated Pnma cell", "refractive index": "a mean over directions, with 2.54 along a, 2.45 along b and 2.48 along c of the calculated Pnma cell"}, "vCPU_hours": 8.7, "longest_run": "PBE+U DFPT Γ-point phonons, permittivity and Born charges with their ground state (20 atoms, 72 k-points, 288-point k-mesh for the field's response in a reduced basis, spin-polarised): 33 min on 16 vCPUs (Intel Xeon)"}, {"method": "r²SCAN+U, with HSE06's ε∞", "program": "dft", "structure_from": "r²SCAN+U", "calculation": "the dielectric response", "magnetic_order_of_its_ground_state": "antiferromagnetic", "values": {"static permittivity": 23.8}, "details": {"static permittivity": "a mean over directions, with 21.4 along a, 27 along b and 23.2 along c of the calculated Pnma cell"}, "vCPU_hours": 18, "longest_run": "r²SCAN+U finite-difference Γ-point phonons with their ground state (20 atoms, 72 k-points, spin-polarised): 17 min on 16 vCPUs (Intel Xeon)", "time_is_shared_with": ["HSE06"]}], "hybrid functionals": [{"method": "B3LYP", "program": "dft", "structure_from": "B3LYP", "calculation": "the dielectric response", "magnetic_order_of_its_ground_state": "antiferromagnetic", "qualified_as": {"refractive index": "of the electrons alone, at long wavelengths", "birefringence": "of the electrons alone, at long wavelengths; in size"}, "values": {"static permittivity": 31.4, "electronic permittivity": 5.25, "refractive index": 2.29, "birefringence": 0.0668}, "details": {"static permittivity": "a mean over directions, with 27.4 along a, 38 along b and 28.9 along c of the calculated Pnma cell", "electronic permittivity": "a mean over directions, with 5.4 along a, 5.09 along b and 5.25 along c of the calculated Pnma cell", "refractive index": "a mean over directions, with 2.32 along a, 2.26 along b and 2.29 along c of the calculated Pnma cell"}, "vCPU_hours": 47, "longest_run": "B3LYP DFPT Γ-point phonons with their ground state (20 atoms, 24 k-points, spin-polarised): 77 min on 32 vCPUs (Intel Xeon)"}, {"method": "HSE06", "program": "dft", "structure_from": "r²SCAN+U", "calculation": "the dielectric response", "magnetic_order_of_its_ground_state": "antiferromagnetic", "qualified_as": {"electronic permittivity": "on the structure from r²SCAN+U", "refractive index": "on the structure from r²SCAN+U, of the electrons alone, at long wavelengths", "birefringence": "on the structure from r²SCAN+U, of the electrons alone, at long wavelengths; in size"}, "values": {"electronic permittivity": 4.93, "refractive index": 2.22, "birefringence": 0.0598}, "details": {"electronic permittivity": "a mean over directions, with 5.06 along a, 4.8 along b and 4.93 along c of the calculated Pnma cell", "refractive index": "a mean over directions, with 2.25 along a, 2.19 along b and 2.22 along c of the calculated Pnma cell"}, "vCPU_hours": 5.7, "longest_run": "HSE06 DFPT permittivity and Born charges with their ground state (20 atoms, 24 k-points, spin-polarised): 7.7 min on 32 vCPUs (AMD EPYC)", "time_is_shared_with": ["r²SCAN+U, with HSE06's ε∞"]}, {"method": "HSE06", "program": "dft", "structure_from": "HSE06", "calculation": "the dielectric response", "magnetic_order_of_its_ground_state": "antiferromagnetic", "qualified_as": {"refractive index": "of the electrons alone, at long wavelengths", "birefringence": "of the electrons alone, at long wavelengths; in size"}, "values": {"static permittivity": 26.0, "electronic permittivity": 4.93, "refractive index": 2.22, "birefringence": 0.0576}, "details": {"static permittivity": "a mean over directions, with 22.9 along a, 30.1 along b and 25 along c of the calculated Pnma cell", "electronic permittivity": "a mean over directions, with 5.05 along a, 4.8 along b and 4.93 along c of the calculated Pnma cell", "refractive index": "a mean over directions, with 2.25 along a, 2.19 along b and 2.22 along c of the calculated Pnma cell"}, "vCPU_hours": 24, "longest_run": "HSE06 DFPT Γ-point phonons with their ground state (20 atoms, 24 k-points, spin-polarised): 31 min on 32 vCPUs (AMD EPYC)"}, {"method": "HSE06", "program": "dft", "structure_from": "r²SCAN", "calculation": "the dielectric response", "magnetic_order_of_its_ground_state": "antiferromagnetic", "qualified_as": {"electronic permittivity": "on the structure from r²SCAN", "refractive index": "on the structure from r²SCAN, of the electrons alone, at long wavelengths", "birefringence": "on the structure from r²SCAN, of the electrons alone, at long wavelengths; in size"}, "values": {"electronic permittivity": 4.93, "refractive index": 2.22, "birefringence": 0.0594}, "details": {"electronic permittivity": "a mean over directions, with 5.07 along a, 4.81 along b and 4.93 along c of the calculated Pnma cell", "refractive index": "a mean over directions, with 2.25 along a, 2.19 along b and 2.22 along c of the calculated Pnma cell"}, "vCPU_hours": 5.6, "longest_run": "HSE06 DFPT permittivity and Born charges with their ground state (20 atoms, 24 k-points, spin-polarised): 9.8 min on 32 vCPUs (AMD EPYC)", "time_is_shared_with": ["r²SCAN, with HSE06's ε∞"]}, {"method": "HSE06", "program": "dft", "structure_from": "r²SCAN+rVV10", "calculation": "the dielectric response", "magnetic_order_of_its_ground_state": "antiferromagnetic", "qualified_as": {"electronic permittivity": "on the structure from r²SCAN+rVV10", "refractive index": "on the structure from r²SCAN+rVV10, of the electrons alone, at long wavelengths", "birefringence": "on the structure from r²SCAN+rVV10, of the electrons alone, at long wavelengths; in size"}, "values": {"electronic permittivity": 4.94, "refractive index": 2.22, "birefringence": 0.0604}, "details": {"electronic permittivity": "a mean over directions, with 5.08 along a, 4.81 along b and 4.93 along c of the calculated Pnma cell", "refractive index": "a mean over directions, with 2.25 along a, 2.19 along b and 2.22 along c of the calculated Pnma cell"}, "vCPU_hours": 5.1, "longest_run": "HSE06 DFPT permittivity and Born charges with their ground state (20 atoms, 24 k-points, spin-polarised): 8.6 min on 32 vCPUs (AMD EPYC)", "time_is_shared_with": ["r²SCAN+rVV10, with HSE06's ε∞"]}, {"method": "HSE06", "program": "dft", "structure_from": "r²SCAN+D3", "calculation": "the dielectric response", "magnetic_order_of_its_ground_state": "antiferromagnetic", "qualified_as": {"electronic permittivity": "on the structure from r²SCAN+D3", "refractive index": "on the structure from r²SCAN+D3, of the electrons alone, at long wavelengths", "birefringence": "on the structure from r²SCAN+D3, of the electrons alone, at long wavelengths; in size"}, "values": {"electronic permittivity": 4.94, "refractive index": 2.22, "birefringence": 0.0601}, "details": {"electronic permittivity": "a mean over directions, with 5.08 along a, 4.81 along b and 4.93 along c of the calculated Pnma cell", "refractive index": "a mean over directions, with 2.25 along a, 2.19 along b and 2.22 along c of the calculated Pnma cell"}, "vCPU_hours": 6.1, "longest_run": "HSE06 DFPT permittivity and Born charges with their ground state (20 atoms, 24 k-points, spin-polarised): 11 min on 32 vCPUs (AMD EPYC)", "time_is_shared_with": ["r²SCAN+D3, with HSE06's ε∞"]}, {"method": "HSE06", "program": "dft", "structure_from": "r²SCAN+D4", "calculation": "the dielectric response", "magnetic_order_of_its_ground_state": "antiferromagnetic", "qualified_as": {"electronic permittivity": "on the structure from r²SCAN+D4", "refractive index": "on the structure from r²SCAN+D4, of the electrons alone, at long wavelengths", "birefringence": "on the structure from r²SCAN+D4, of the electrons alone, at long wavelengths; in size"}, "values": {"electronic permittivity": 4.94, "refractive index": 2.22, "birefringence": 0.0599}, "details": {"electronic permittivity": "a mean over directions, with 5.08 along a, 4.81 along b and 4.93 along c of the calculated Pnma cell", "refractive index": "a mean over directions, with 2.25 along a, 2.19 along b and 2.22 along c of the calculated Pnma cell"}, "vCPU_hours": 3.9, "longest_run": "HSE06 DFPT permittivity and Born charges with their ground state (20 atoms, 24 k-points, spin-polarised): 6.1 min on 32 vCPUs (AMD EPYC)", "time_is_shared_with": ["r²SCAN+D4, with HSE06's ε∞"]}, {"method": "HSE06+D3", "program": "dft", "structure_from": "HSE06+D3", "calculation": "the dielectric response", "magnetic_order_of_its_ground_state": "antiferromagnetic", "qualified_as": {"refractive index": "of the electrons alone, at long wavelengths", "birefringence": "of the electrons alone, at long wavelengths; in size"}, "values": {"static permittivity": 23.8, "electronic permittivity": 4.94, "refractive index": 2.22, "birefringence": 0.059}, "details": {"static permittivity": "a mean over directions, with 21.4 along a, 26.7 along b and 23.3 along c of the calculated Pnma cell", "electronic permittivity": "a mean over directions, with 5.07 along a, 4.81 along b and 4.94 along c of the calculated Pnma cell", "refractive index": "a mean over directions, with 2.25 along a, 2.19 along b and 2.22 along c of the calculated Pnma cell"}, "vCPU_hours": 24, "longest_run": "HSE06+D3 DFPT Γ-point phonons with their ground state (20 atoms, 24 k-points, spin-polarised): 32 min on 32 vCPUs (AMD EPYC)"}, {"method": "HSEsol", "program": "dft", "structure_from": "HSEsol", "calculation": "the dielectric response", "magnetic_order_of_its_ground_state": "antiferromagnetic", "qualified_as": {"refractive index": "of the electrons alone, at long wavelengths", "birefringence": "of the electrons alone, at long wavelengths; in size"}, "values": {"static permittivity": 24.4, "electronic permittivity": 5.01, "refractive index": 2.24, "birefringence": 0.0604}, "details": {"static permittivity": "a mean over directions, with 21.9 along a, 27.4 along b and 23.8 along c of the calculated Pnma cell", "electronic permittivity": "a mean over directions, with 5.15 along a, 4.88 along b and 5.01 along c of the calculated Pnma cell", "refractive index": "a mean over directions, with 2.27 along a, 2.21 along b and 2.24 along c of the calculated Pnma cell"}, "vCPU_hours": 21, "longest_run": "HSEsol DFPT Γ-point phonons with their ground state (20 atoms, 24 k-points, spin-polarised): 32 min on 32 vCPUs (AMD EPYC)"}, {"method": "PBE0", "program": "dft", "structure_from": "PBE0", "calculation": "the dielectric response", "magnetic_order_of_its_ground_state": "antiferromagnetic", "qualified_as": {"refractive index": "of the electrons alone, at long wavelengths", "birefringence": "of the electrons alone, at long wavelengths; in size"}, "values": {"static permittivity": 26.0, "electronic permittivity": 4.89, "refractive index": 2.21, "birefringence": 0.0566}, "details": {"static permittivity": "a mean over directions, with 22.9 along a, 30 along b and 25 along c of the calculated Pnma cell", "electronic permittivity": "a mean over directions, with 5.02 along a, 4.77 along b and 4.9 along c of the calculated Pnma cell", "refractive index": "a mean over directions, with 2.24 along a, 2.18 along b and 2.21 along c of the calculated Pnma cell"}, "vCPU_hours": 23, "longest_run": "PBE0 DFPT Γ-point phonons with their ground state (20 atoms, 24 k-points, spin-polarised): 34 min on 32 vCPUs (AMD EPYC)"}]}, "without_a_value": [{"methods": ["the dielectric response, on r²SCANh"], "why": "It ran, and gave no value of this that we count. Its report says: A magnet's response isn't set up here in r²SCANh."}, {"methods": ["the dielectric response, on r²SCAN0"], "why": "It ran, and gave no value of this that we count. Its report says: A magnet's response isn't set up here in r²SCAN0."}, {"methods": ["the dielectric response, on LDA"], "why": "Our set-up doesn't run it: A permittivity needs an insulator, and this crystal has no gap, or almost none. That goes by its ground state in LDA, and not by the real crystal."}]}